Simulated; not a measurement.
{"formula": "NaAgCoBr4", "space_group": "I-4", "property": "relaxed structure and formation energy", "method": {"name": "r²SCAN+U+rVV10 (U = 2.3 eV on Co)", "program": "dft", "known_error": "On oxides and halides with a U in our tests, it missed measured formation enthalpies by 0.03 eV per atom and volumes by 2% on average. Its competing phases and elements may have used any of our builds. Put on one zero, their energies agreed within 0.13 meV per atom in nine of ten, but about one magnetic run in fifty ended in another state."}, "notes": ["A learned potential took the relaxation's first steps, and DFT finished it. No distortion of lower symmetry was looked for, except any that an order of spins or orbitals brings, so the crystal may be unstable against one.", "The hull is built from a list of measured and predicted phases of these elements, in the same method. Most of those were relaxed by a learned potential and then loosely by DFT, which in a few left the potential's cell as it was.", "The energies of the metals with a U, and of O₂, F₂ and Cl₂, each have a shift that is fitted to measured formation enthalpies.", "The formation energy is relative to bcc Na, fcc Ag, Co's fitted energy and solid Br₂.", "Our list of phases has no other structure of this formula, so none was compared.", "In our tests on five chlorides and bromides, the gap in r²SCAN with a U was up to 1.5 eV too narrow.", "r²SCAN+U+rVV10 can choose the wrong magnetic order, or give one to a crystal that really has none."], "caution": "Some of these results are doubtful; see the notes after them.", "structure": {"cell": {"a": 6.915, "c": 8.651}, "sites": [["Na", "2a", 0, 0, 0], ["Ag", "2b", 0, 0, 0.5], ["Co", "2c", 0, 0.5, 0.25], ["Br", "8g", 0.2233, 0.2604, 0.3538]], "relaxed_in": "r²SCAN+U+rVV10 (U = 2.3 eV on Co)", "before_relaxation": {"source": "a calculated one from the Alexandria database", "space_group": "I-4", "cell": {"a": 6.574, "c": 11.19}, "sites": [["Na", "2a", 0, 0, 0], ["Ag", "2b", 0, 0, 0.5], ["Co", "2c", 0, 0.5, 0.25], ["Br", "8g", 0.2099, 0.2692, 0.3623]]}}, "values": {"formation_energy_eV_per_atom": -0.849, "energy_above_hull_meV_per_atom": 81, "band_gap_eV": 2.47, "gap_is_direct": false, "least_direct_gap_eV": 2.55, "density_g_per_cm3": 4.09, "volume_Å3_per_atom": 29.55, "magnetic_order": "ferromagnetic", "kind_of_order_is_decided_in_this_method": false, "net_moment_μB_per_formula_unit": 3.0, "dimensions_of_bonding": 3, "is_polar": false, "nearest_neighbours_Å": {"Co–Br": 2.44, "Ag–Br": 2.69, "Na–Br": 2.83}, "neighbours": {"Na": "4 Br at 2.83 Å [NaBr₄ tetrahedron, angles 102 to 127°]", "Ag": "4 Br at 2.69 Å [AgBr₄ tetrahedron, angles 103 to 124°]", "Co": "4 Br at 2.44 Å [CoBr₄, with angles of 98 and 137°]", "Br": "1 Co at 2.44 Å, 1 Ag at 2.69 Å and 1 Na at 2.83 Å"}, "lowest_mixture_of_other_formulas": [{"formula": "CoBr2", "space_group": "P-3m1", "share_of_atoms": 0.429, "formation_energy_eV_per_atom": -0.679, "structure_is_from": "the Materials Project"}, {"formula": "AgBr", "space_group": "Fm-3m", "share_of_atoms": 0.286, "formation_energy_eV_per_atom": -0.436, "structure_is_from": "the Materials Project"}, {"formula": "NaBr", "space_group": "Fm-3m", "share_of_atoms": 0.286, "formation_energy_eV_per_atom": -1.8, "structure_is_from": "the Materials Project"}], "energy_above_that_mixture_meV_per_atom": 81}, "notes_on_the_results": {"notes": ["The lowest orders that were compared lie within 1 meV per magnetic atom of each other, so in this method the crystal would order only below about 10 K, if at all, unless other pairs of spins couple more strongly.", "The crystal's relaxation moved far from the starting structure.", "Through its 4 Br, Na shares corners with 4 Ag and 4 Co. Through its 4 Br, Ag shares corners with 4 Na and 4 Co. Through its 4 Br, Co shares corners with 4 Na and 4 Ag.", "The magnetic order is undecided, since the lowest states are too close to rank with confidence.", "The gap depends on the order: in r²SCAN+U+rVV10 and on the same k-points, another state, with opposed spins and no net moment, has a gap that is 0.06 eV wider.", "Occupations of the d shells' natural orbitals, out of 1 for each spin, with U = 2.3 eV on Co: Co, majority 1.00 × 5 and minority 0.99 × 2, 0.18, 0.08 × 2.", "The electrons with a U may settle in several states, and this is the lowest that a search found in this cell.", "The band gap is indirect, from the zone-boundary point k = (0, 0, 1) to the zone-boundary point k = (0.5, 0, 0.5). Both edges of the gap belong to the minority spin. The least direct gap within one spin lies at the zone-boundary point k = (0, 0, 1). Here k is in the reciprocal axes of the conventional cell."]}, "run_times": {"relaxation_and_ground_state": ["The learned potential PET-OMat, first guess at the structure, which DFT may not use (7 atoms): 11 s on 4 vCPUs (AMD EPYC).", "r²SCAN+U+rVV10 single point, 10 runs (spin-polarised): from 15 s (7 atoms, 36 k-points) to 44 s (7 atoms, 192 k-points) on 4 vCPUs (Intel Xeon), summing to 4.2 min.", "r²SCAN+U+rVV10 single point, 5 runs (14 atoms, spin-polarised): from 17 s (32 k-points, light settings) to 37 s (64 k-points, light settings) on 16 vCPUs (Intel Xeon), summing to 2.2 min.", "r²SCAN+U+rVV10 search for the lowest filling of the orbitals, 2 runs (7 atoms, 16 k-points, spin-polarised, light settings): 20 to 62 s each on 4 vCPUs (Intel Xeon).", "r²SCAN+U+rVV10 relaxation (7 atoms, 36 k-points, spin-polarised, 9 steps): 59 s on 4 vCPUs (Intel Xeon).", "r²SCAN+U+rVV10 relaxation (7 atoms, 4×4×4 k-mesh, spin-polarised, 2 steps): 8 s on 16 vCPUs (Intel Xeon).", "r²SCAN+U+rVV10 single point (7 atoms, 4×4×4 k-mesh, light settings): 29 s on 4 vCPUs (Intel Xeon).", "r²SCAN+U+rVV10 single point with band energies, 2 runs (7 atoms, 192 k-points, spin-polarised): 17 s (bands at 55 k-points) and 17 s (bands at 25 k-points) on 16 vCPUs (Intel Xeon).", "Together these used 75 vCPU-minutes."]}}